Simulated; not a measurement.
{"formula": "KCo2In9", "space_group": "P6/mmm", "property": "relaxed structure and formation energy", "method": {"name": "r²SCAN", "program": "dft", "known_error": "On magnetic metals in our tests, it missed measured formation enthalpies by 0.08 eV per atom and volumes by 2% on average. Its competing phases and elements may have used one too. Put on one zero, their energies agreed within 0.13 meV per atom in nine of ten, but about one magnetic run in fifty ended in another state."}, "notes": ["A learned potential took the relaxation's first steps, and DFT finished it. No distortion of lower symmetry was looked for, except any that an order of spins or orbitals brings, so the crystal may be unstable against one.", "The hull is built from a list of measured and predicted phases of these elements, in the same method. Most of those were relaxed by a learned potential and then loosely by DFT, which in a few left the potential's cell as it was.", "In our tests the cohesive energies of 22 transition metals missed by 0.4 eV per atom on average, and a compound carries its elements' errors in proportion.", "The states at the Fermi level are averaged over about 0.1 eV.", "A label such as In1 counts that element's sites, in the structure's order.", "Our list of phases has no other structure of this formula, so none was compared.", "r²SCAN puts the magnetic metals Cr, Fe and Co too low in energy beside many of their compounds, so one that has been made can seem unstable, most of all where that element is among its competing phases. In our tests, the formation energies of CoSb, Co₂P, Zr₂Co, HfCo₂, FeGe, FeSi and Cr₃Si lay about 0.1 to 0.2 eV per atom above measured ones, but those of Pt's alloys with Cr or Fe (CrPt₃, FePt, FePt₃ and Fe₃Pt) lay about as far below."], "caution": "Some of these results are doubtful; see the notes after them.", "values": {"formation_energy_eV_per_atom": -0.112, "energy_above_hull_meV_per_atom": 1, "cohesive_energy_eV_per_atom": 2.77, "band_gap_eV": 0.0, "states_at_fermi_level_per_eV_per_atom": 0.23, "unenhanced_sommerfeld_coefficient_mJ_per_K2_per_mol_of_atoms": 0.54, "density_g_per_cm3": 7.04, "volume_Å3_per_atom": 23.39, "magnetic_order": "antiferromagnetic", "kind_of_order_is_decided_in_this_method": true, "net_moment_μB_per_formula_unit": 0.0, "dimensions_of_bonding": 3, "is_polar": false, "nearest_neighbours_Å": {"Co–In": 2.53, "K–In": 3.82}, "neighbours": {"K": "12 In at 3.82 Å and 2 K at 4.23 Å", "Co": "9 In (3 at 2.53 and 6 at 2.83 Å) [tricapped trigonal prism]", "In1": "2 Co at 2.53 Å (180° apart) and 8 In at 3.10 Å", "In2": "2 Co at 2.83 Å, 8 In (4 at 3.10, 2 at 3.18 and 2 at 3.25 Å) and 2 K at 3.82 Å"}, "lowest_mixture_of_other_formulas": [{"formula": "KIn7", "space_group": "P4/mmm", "share_of_atoms": 0.667, "formation_energy_eV_per_atom": -0.166, "structure_is_by_analogy": true}, {"formula": "CoIn3", "space_group": "P4_2/mnm", "share_of_atoms": 0.222, "formation_energy_eV_per_atom": -0.011, "structure_is_from": "the Materials Project"}, {"formula": "Co", "share_of_atoms": 0.111}], "energy_above_that_mixture_meV_per_atom": 1}, "measured": ["Measured at an unlisted temperature: a = 8.792 Å and c = 4.236 Å (Lei et al., Inorganic Chemistry, 2009; COD 4301694). The relaxed volume is 1.0% smaller. In the measured cell, the relaxed fractional coordinates put every atom within 0.02 Å of its measured place.", "Measured: volume 23.63 Å³/atom (293 K, diffraction)."], "structure": {"cell": {"a": 8.751, "c": 4.232}, "sites": [["K", "1a", 0, 0, 0], ["Co", "2c", "1/3", "2/3", 0], ["In", "3f", 0.5, 0, 0], ["In", "6m", 0.2097, 0.4194, 0.5]], "relaxed_in": "r²SCAN", "before_relaxation": {"source": "a measured one from the Crystallography Open Database", "space_group": "P6/mmm", "cell": {"a": 8.792, "c": 4.236}, "sites": [["K", "1a", 0, 0, 0], ["Co", "2c", "1/3", "2/3", 0], ["In", "3f", 0.5, 0, 0], ["In", "6m", 0.2084, 0.4168, 0.5]]}}, "notes_on_the_results": {"notes": ["The formation energy is relative to bcc K, ferromagnetic fcc Co (lower in r²SCAN than its usual form) and tetragonal In.", "The relaxed crystal is itself among the listed phases, one from the Materials Project, and the Materials Project or the COD lists a sample in its space group.", "Only some starts reach its moments, and DFT often gives such a metal moments that the real one lacks, so this one's may not be real."]}, "run_times": {"relaxation_and_ground_state": ["r²SCAN single point, 9 runs (12 atoms): from 11 s (144 k-points, light settings) to 41 s (144 k-points, spin-polarised, light settings) on 4 vCPUs (AMD EPYC), summing to 3.1 min.", "r²SCAN single point, 7 runs (24 atoms, spin-polarised): from 16 s (80 k-points, light settings) to 29 s (6×6×6 k-mesh) on 16 vCPUs (AMD EPYC), summing to 2.6 min.", "r²SCAN relaxation, 2 runs (12 atoms, 225 k-points): 8 s (2 steps) and 13 s (5 steps) on 16 vCPUs (AMD EPYC).", "r²SCAN single point with band energies (24 atoms, 6×6×6 k-mesh, bands at 58 k-points, spin-polarised): 79 s on 16 vCPUs (AMD EPYC).", "Together these used 81 vCPU-minutes."]}}